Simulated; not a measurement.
{"formula": "Ba2AlGeP", "space_group": "P2_1/m", "property": "large polarons", "method": {"name": "r²SCAN+rVV10, by Fröhlich's model and Feynman's solution of it, from the band masses, the Born charges and the vibrations at Γ, with the response to a field in r²SCAN", "program": "dft", "known_error": "In our tests on six simple semiconductors and halides, the electrons' coupling lay within 20% of the value that follows from measurements in five (listed by Devreese, arXiv:cond-mat/0004497) and was half of it in CuCl (whose measured phonon we took from memory), and holes, edges of d or f bands and compounds of Pb, Bi or Po weren't tested."}, "notes": ["Masses are in electron masses, at the polar phonons' energy from each band edge, and α is the Fröhlich coupling. The model leaves out short-range forces, which can trap a carrier whatever its α.", "Here k is in the reciprocal vectors of the cell that is given."], "caution": "Some of these results are doubtful; see the notes after them.", "values": {"electron_frohlich_coupling": 0.8, "electron_polaron_binding_meV": 16, "electron_polaron_mass_m_e": 0.56, "hole_frohlich_coupling": 0.621, "hole_polaron_binding_meV": 13, "hole_polaron_mass_m_e": 0.3, "mean_longitudinal_polar_phonon_meV": 21}, "structure": {"cell": {"a": 7.861, "b": 4.367, "c": 9.883, "beta": 107.35}, "sites": [["Ba", "2e", 0.1892, 0.25, 0.4061], ["Ba", "2e", 0.2298, 0.25, 0.9568], ["Al", "2e", 0.5168, 0.25, 0.7373], ["Ge", "2e", 0.6591, 0.25, 0.2999], ["P", "2e", 0.8207, 0.25, 0.8242]], "relaxed_in": "r²SCAN+rVV10", "starting_structure": "a calculated one from the Alexandria database"}, "ground_state": {"method": "r²SCAN+rVV10", "program": "dft", "energy_above_hull_meV_per_atom": 50, "magnetic_order": "none"}, "notes_on_the_results": {"notes": ["ε∞ is 13.56 and ε₀ is 23.4, and 1/ε∞ − 1/ε₀, as a mean over directions, is 0.0326. The longitudinal polar modes that screen most lie between 11 and 37 meV. One mean stands for them only roughly.", "Electrons, at a point near k = (0.46, 0.45, −0.41): the conductivity mass is 0.47, and α uses ⟨√m⟩² = 0.74. Summed over the polar modes, α is 0.80, and with a mean phonon of 20 meV the length √(ħ/2mω) is 15.9 Å. The polaron is bound by 16.3 meV, and its mass is 0.56. With the band's anisotropy, the coupling adds to the polaron's mass, to first order, as α = 1.04 would in a round band. By direction and band, the masses run from about 0.27 to 5.4 or more, so one mass stands for them only roughly.", "Holes, at Γ: the conductivity mass is 0.26, and α uses ⟨√m⟩² = 0.42. Summed over the polar modes, α is 0.62, and with a mean phonon of 20 meV the length √(ħ/2mω) is 21.3 Å. The polaron is bound by 12.6 meV, and its mass is 0.30. With the band's anisotropy, the coupling adds to the polaron's mass, to first order, as α = 0.87 would in a round band. By direction and band, the masses run from about 0.097 to 3.7 or more, so one mass stands for them only roughly.", "Each band within 0.12 eV of an edge is calculated out to 0.4 Å⁻¹ from it, and interpolated smoothly between the calculated directions. The conductivity mass is from the carriers' mean squared speed in those bands, by Boltzmann's weights. Their kT is set to two fifths of the phonons' energy, so that a parabolic band's current would be carried at that energy.", "For the coupling and the range of masses, a band is taken as a parabola in each direction, which understates α and the polaron's mass where it flattens further out. Where it doesn't reach the phonons' energy, the parabola is fitted where it comes nearest to that, and is rough. In the coupling, a split-off band counts by its Boltzmann factor at 300 K, or is left out if it's over 0.04 eV away and flat in some direction. A polaron's mass is the conductivity mass times the factor that Feynman's whole solution gives for the ellipsoid that best fits its band.", "With so narrow a calculated gap, ε∞ and a light band's mass can be far off, and the polarons' values with them.", "The remaining notes are on the crystal's structure and ground state.", "In r²SCAN+rVV10, a gap as narrow as this crystal's is often half the real one, or less."]}, "run_times": {"this_property": ["r²SCAN+rVV10 finite-difference Γ-point phonons with their ground state (10 atoms, 120 k-points): 3.5 min on 16 vCPUs (Intel Xeon).", "r²SCAN DFPT permittivity and Born charges with their ground state (10 atoms, 120 k-points, 320-point k-mesh for the density and further k-points of its own for the field's response): 2.1 min on 16 vCPUs (AMD EPYC).", "r²SCAN+rVV10 single point with band energies, 2 runs (10 atoms, 72 k-points): 13 s (bands at 105 k-points) and 16 s (bands at 393 k-points) on 16 vCPUs (Intel Xeon).", "r²SCAN+rVV10 single point with band energies, 4 runs (10 atoms, 72 k-points): from 7 s (bands at 1 k-point) to 10 s (bands at 17 k-points) on 4 vCPUs (AMD EPYC), summing to 34 s.", "r²SCAN+rVV10 single point with band energies (10 atoms, 72 k-points, bands at 393 k-points): 76 s on 4 vCPUs (Intel Xeon).", "Together these used 1.7 vCPU-hours."]}}